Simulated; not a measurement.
{"material": "amorphous Ge₇₃Ga₁₈Ta₉ oxide", "family": "optical oxide films and glasses", "design": {"base": "Ge", "second": "Ta", "second_percent": 9, "third": "Ga", "third_percent": 18, "fourth": null, "fourth_percent": 0}, "nominal_atomic_percent": {"Ga": 6.09, "Ge": 24.7, "O": 66.16, "Ta": 3.05}, "method": "The learned potential PET-MAD-S 1.6 cooled 6 melts of about 100 atoms (starting temperature 3200 to 3600 K) at 71 to 79 K/ps, with its pressure corrected to DFT's, to 45% of their starting temperature, and then to 300 K in a few ps. r²SCAN+rVV10 then relaxed each glass's atoms and volume at 0 K. Springs kept the hot anions from pairing. So fast a quench leaves more disorder than a real glass has, and the composition may really crystallise or unmix. VASP then calculated the cells in r²SCAN+rVV10 at one k-point, without spin. A cell counts as relaxed if no force is over 0.15 eV/Å. A learned potential proposes how the ions follow a strain or a field, and directions in which it slides are pinned. That can leave one cell's modulus a fifth too high. The moduli are Voigt's averages, an upper bound. Neighbours are counted within 1.32 times the cation's usual distance to its three nearest anions, and their means are over the cations. The mean bond length averages each kind of bond's median. The formation energy is from the elements' crystals and molecules, whose runs had their own cutoff and k-meshes, with no correction. The electrons' responses are plain r²SCAN's. The spectrum is of independent electrons on a finer mesh, with the empty bands raised by HSE06's shift. Tauc's line is fitted where α is 30,000 to 200,000 per cm, and no gap is given where it ends well below the cells' lowest transitions. The index is at 633 nm, from ε∞ in a finite field, with that spectrum's dispersion.", "check_against_measurements": {"summary": "Against measurements on dense films and bulk glasses of oxides and oxynitrides, this method's mean error, and its root-mean-square error in a change, were: density 1% low and 5% (45 cases); Young's modulus 18% low and 21% (29 cases); index 1% high and 3% (34 cases); dielectric constant κ 3% low and 37% (76 cases); Tauc gap 13% low and 23% (31 cases, and 1 with no value). Over amorphous materials of all sorts, they were 1% high and 2% for 50 bond lengths, and 1% high and 13% for 53 coordination numbers. No formation energy or thermal conductivity was compared.", "properties": {"density": {"bar": "met", "least_change_taken_as_resolved": "12%"}, "Young's modulus": {"bar": "missed, with an error in a change of 21% (23% among films), against a bar of 11% and 64% for predicting no change", "least_change_taken_as_resolved": "26%"}, "refractive index": {"bar": "missed, with an error in a change of 4.1% among films, against a bar of 3.5% and 19% for predicting no change", "least_change_taken_as_resolved": "7%"}, "dielectric constant κ": {"bar": "missed, with an error in a change of 37% (45% among films), against a bar of 15% and 90% for predicting no change", "least_change_taken_as_resolved": "57%"}, "Tauc gap": {"bar": "missed, with an error in a change of 23%, against a bar of 9% and 39% for predicting no change", "least_change_taken_as_resolved": "26%"}, "mean bond length": {"bar": "missed, with an error in a change of 2.7% among films, against a bar of 2% and 22% for predicting no change", "least_change_taken_as_resolved": "4%"}, "mean coordination number": {"bar": "missed, with an error in a change of 13% (15% among films), against a bar of 10% and 69% for predicting no change", "least_change_taken_as_resolved": "17%"}}}, "density_g_per_cm3": {"mean": 4.221, "standard_error": 0.067, "cells": 6}, "youngs_modulus_gpa": {"mean": 49.369, "standard_error": 2.111, "cells": 6}, "refractive_index": {"mean": 1.704, "standard_error": 0.011, "cells": 4}, "static_dielectric_constant": {"mean": 7.239, "standard_error": 0.25, "cells": 4}, "tauc_gap_ev": {"mean": 4.592, "standard_error": 0.048, "cells": 4}, "mean_coordination": {"mean": 4.227, "standard_error": 0.03, "cells": 6}, "mean_bond_length_angstrom": {"mean": 1.793, "standard_error": 0.002, "cells": 6}, "formation_energy_ev_per_atom": {"mean": -1.862, "standard_error": 0.005, "cells": 6}, "reuss_lower_bound_on_youngs_modulus_gpa": 39.804, "neighbours": {"Ga": {"O": {"number": 4.167, "median_distance_angstrom": 1.855}}, "Ge": {"O": {"number": 4.114, "median_distance_angstrom": 1.757}}, "O": {"Ga": {"number": 0.378, "median_distance_angstrom": 1.855}, "Ge": {"number": 1.544, "median_distance_angstrom": 1.757}, "Ta": {"number": 0.239, "median_distance_angstrom": 1.925}}, "Ta": {"O": {"number": 5.278, "median_distance_angstrom": 1.925}}}, "spectrum": {"note": "Near and below the gap it includes the defect states that so fast a quench leaves.", "photon_energy_ev": [3.6, 4.1, 4.6, 5.1, 5.6, 6.1, 6.6, 7.1, 7.6], "epsilon_2": [0.0, 0.001, 0.028, 0.184, 0.442, 0.878, 1.414, 1.84, 2.002]}, "notes_on_the_results": {"remarks": ["HSE06's highest filled and lowest empty levels at Γ, which may be a defect's, lie 4.47, 3.81, 4.29, 4.51 eV apart in the cells. It puts the six levels on each side of the gap 1.25 eV further apart, on average, than r²SCAN does.", "Tauc's line is fitted to the cells' mean r²SCAN spectrum of independent electrons, raised by that much, where α is 30,000 to 200,000 cm⁻¹. α first reaches 10,000 cm⁻¹ at 4.85 eV and 100,000 cm⁻¹ at 5.90 eV.", "The cells' own indices are 1.709, 1.704, 1.728, 1.676, and those cells' mean density is 4.157 g/cm³."]}, "run_times": ["melt and quench on the learned potential PET-MAD-S 1.6 (with VASP's single points, to correct its pressure), 6 runs (98 to 103 atoms): 9,445 to 12,781 s each on 4 vCPUs (AMD EPYC, Intel Xeon).", "r²SCAN+rVV10 relaxation in VASP, 6 runs (98 to 103 atoms): 656 to 3,853 s each on 16 vCPUs (AMD EPYC, Intel Xeon).", "r²SCAN response to a field in VASP, 4 runs (98 to 103 atoms): 1,637 to 4,235 s each on 16 vCPUs (AMD EPYC, Intel Xeon).", "r²SCAN+rVV10 force constants in VASP, 4 runs (98 to 103 atoms): 1,333 to 1,620 s each on 16 vCPUs (AMD EPYC, Intel Xeon).", "r²SCAN+rVV10 elastic constants in VASP, 6 runs (98 to 103 atoms): 1,656 to 2,595 s each on 16 vCPUs (AMD EPYC, Intel Xeon).", "HSE06 levels in VASP, 4 runs (98 to 103 atoms): 287 to 586 s each on 16 vCPUs (AMD EPYC, Intel Xeon).", "r²SCAN optical spectrum in VASP, 4 runs (98 to 103 atoms): 843 to 1,729 s each on 16 vCPUs (AMD EPYC, Intel Xeon).", "r²SCAN response to a field in VASP (again, by damped steps, as the Born charges had missed their sum rule), 2 runs (98 atoms): 2,666 to 4,863 s each on 16 vCPUs (AMD EPYC, Intel Xeon)."]}